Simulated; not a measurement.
{"formula": "Fe2CoPdPt4", "space_group": "P4mm", "property": "plasma frequency and Fermi velocity", "method": {"name": "r²SCAN", "program": "The DFT code and BoltzTraP2 26.3.1", "known_error": "In our tests on 28 metals, its plasma frequencies missed the measured ones by 13% in the median and were mostly too high, most of all in the magnets Fe and FeSn, at 1.7 and 2.6 times the measured."}, "notes": ["BoltzTraP2 interpolated the bands from 180 irreducible k-points. The sums over the Fermi surface are at 300 K, without spin–orbit coupling. The plasma frequency is Drude's, unscreened. All electrons are taken to have one mean free path λ, which isn't calculated. Correlations that make electrons heavier are left out.", "These are the figures of the magnetic order that is given, and can change much with that order.", "The remaining notes are on the crystal's structure and ground state.", "r²SCAN puts the magnetic metals Cr, Fe and Co too low in energy beside many of their compounds, so one that has been made can seem unstable, most of all where that element is among its competing phases.", "r²SCAN can give a metal moments that are too large, or that the real one lacks, and can choose the wrong order."], "caution": "The crystal's structure or ground state is in some doubt; see the notes after the results.", "structure": {"cell": {"a": 2.724, "c": 15.159}, "sites": [["Fe", "1a", 0, 0, 0], ["Fe", "1a", 0, 0, 0.2468], ["Co", "1a", 0, 0, 0.4913], ["Pd", "1a", 0, 0, 0.7438], ["Pt", "1b", 0.5, 0.5, 0.1238], ["Pt", "1b", 0.5, 0.5, 0.3699], ["Pt", "1b", 0.5, 0.5, 0.6078], ["Pt", "1b", 0.5, 0.5, 0.8806]], "relaxed_in": "r²SCAN", "starting_structure": "a calculated one, made by putting other elements into a structure from the Materials Project or the Crystallography Open Database and relaxing it with the learned potential PET-OMat"}, "values": {"plasma_frequency_eV": 6.33, "rms_fermi_velocity_1e5_m_per_s": 5.36, "resistivity_times_mean_free_path_1e-16_ohm_m2": 7.99, "lowest_plasma_frequency_eV": 4.85, "highest_plasma_frequency_eV": 6.96, "resistivity_times_mean_free_path_along_best_axis_1e-16_ohm_m2": 6.28, "resistivity_times_mean_free_path_along_worst_axis_1e-16_ohm_m2": 17.6, "spin_polarisation_of_current_percent": 37}, "ground_state": {"method": "r²SCAN", "program": "dft", "energy_above_hull_meV_per_atom": 37, "magnetic_order": "ferromagnetic", "kind_of_order_is_decided_in_this_method": false}, "notes_on_the_results": {"notes": ["The plasma frequency is 6.96 eV in the ab plane and 4.85 along c, with a root mean square of 6.33.", "The resistivity times λ is 6.28 × 10⁻¹⁶ Ω m² in the ab plane and 17.6 along c, with a harmonic mean of 7.99.", "The mean plasma frequency is 5.24 eV for the majority spin and 3.55 eV for the minority spin, which add in squares. In these sums the two spins have 0.17 and 0.58 states per eV and atom, with root-mean-square velocities of 9.42 and 3.41 × 10⁵ m/s. With one relaxation time, the current's spin polarisation is 37%, in favour of the majority spin.", "The remaining notes are on the crystal's structure and ground state.", "The magnetic order is undecided, since the lowest states are too close to rank with confidence."]}, "run_times": {"this_property": ["r²SCAN single point with band energies, 3 runs (8 atoms, 784 k-points, spin-polarised): from 25 s (bands at 84 k-points) to 48 s (bands at 320 k-points) on 16 vCPUs (AMD EPYC), summing to 1.9 min.", "BoltzTraP2, band interpolation and Boltzmann transport, 2 runs (8 atoms, 27 bands): 57 s (84 irreducible k-points) and 64 s (180 irreducible k-points) on 4 vCPUs (Intel Xeon).", "Together these used 38 vCPU-minutes."]}}